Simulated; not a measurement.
{"formula": "Ba6AsSe3S2", "space_group": "C2/m", "property": "magnetic ordering temperature, exchange couplings and magnons", "method": {"name": "r²SCAN+rVV10 fit to collinear orders' energies, with a classical Monte Carlo", "program": "The DFT code and UppASD 6.0.2", "known_error": "Our tests had too few crystals with such spins to give its error."}, "notes": ["The couplings are from the energies of collinear orders, with the relaxed crystal held. 10 runs were made, in cells of up to 24 atoms. The k-meshes have 24 points.", "The Curie–Weiss temperature is much rougher than an ordering temperature, and can have the wrong sign where couplings compete.", "With the same couplings, quantum spins S would have mean-field and Curie–Weiss temperatures (S + 1)/S times as large as these classical ones.", "The remaining notes are on the crystal's structure and ground state.", "Where the moments lie on non-metals, the gap in r²SCAN+rVV10 can be far narrower than a hybrid functional's.", "r²SCAN+rVV10 can choose the wrong magnetic order, or give one to a crystal that really has none."], "caution": "Some of these results are doubtful; see the notes after them.", "values": {"neel_temperature_K": null}, "structure": {"cell": {"a": 8.092, "b": 14.002, "c": 7.926, "beta": 109.72}, "sites": [["Ba", "4i", 0.2624, 0, 0.7563], ["Ba", "8j", 0.2463, 0.3281, 0.7561], ["As", "2a", 0, 0, 0], ["Se", "2d", 0, 0.5, 0.5], ["Se", "4h", 0, 0.1628, 0.5], ["S", "4g", 0, 0.3327, 0]], "relaxed_in": "r²SCAN+rVV10", "starting_structure": "a calculated one from the Alexandria database"}, "ground_state": {"method": "r²SCAN+rVV10", "program": "dft", "energy_above_hull_meV_per_atom": 79, "magnetic_order": "antiferromagnetic"}, "notes_on_the_results": {"notes": ["The fit is too poor for any of the figures below to be given as a value. Such a misfit comes from couplings of more than two spins, from orbitals that are filled differently in different orders, or from longer couplings than could be fitted.", "No d or f shell in it has a moment of over 0.25 μB, so the model takes the atoms with the largest moments for its spins. Such moments needn't act as rigid spins, so its temperatures may be far off.", "They are fitted to E = −Σ J e·e over pairs of unit vectors, so a positive J favours parallel spins. There are 4 couplings, out to 9.2 Å, which take in those of longer bonds. Of the couplings, 3 are too small to tell from none, and taken as none. The fit misses the energies by 0.52 meV per spin, where those energies span 2.3 meV per spin. The spins are As 1.0 μB, by the orders' net moments.", "The chief couplings in meV, each with the first atom's number of such neighbours and how their spins lie: As–As −0.72 (2 at 9.22 Å, opposed).", "All of one atom's couplings add up to: As +1.44 meV. In such a sum each counts as positive where it favours this order. In the model, parallel spins lie 1.4 meV per spin above this order, with the structure held.", "In the model this order is stable against every small turn, so no spiral, canting or other order lies lower.", "In a classical Monte Carlo (UppASD) it orders at 0.19 K, against 5.6 K in mean field. Its couplings of over a twentieth of the strongest join the spins only into chains. The Monte Carlo's figure then rests on what little holds the order together, and on the shape of the sample that was simulated, so it isn't given as a value. Whether and where the real crystal orders would also depend on quantum fluctuations and on the anisotropy, which is left out. The Curie–Weiss temperature is −5.6 K for these classical spins.", "Magnons, by UppASD's linear spin-wave theory without anisotropy: their band is 2.9 meV wide, and long waves travel at 4.0 km/s in the fastest direction. The long waves' speed in the slowest direction couldn't be settled. But the long waves depend too much on distant couplings for that to be given as a value."]}, "run_times": {"this_property": ["r²SCAN+rVV10 single point, 10 runs (24 atoms, 24 k-points, spin-polarised): 11 to 55 s each on 16 vCPUs, summing to 4.4 min.", "UppASD, classical Heisenberg Monte Carlo temperature scan with the model's ground state and spin waves (2 spins and 2 couplings per cell, supercells of some thousands of spins): 21 s on 16 vCPUs (AMD EPYC).", "Together these used 76 vCPU-minutes."]}}